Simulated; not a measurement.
{"formula": "ScCoIr2B2", "space_group": "Cmmm", "property": "Bader charges", "method": {"name": "r²SCAN, with Bader's analysis of the density", "program": "our DFT code", "known_error": "In our tests on over 100 crystals, our DFT code's and VASP's mean charges of an element differed by 0.01 e in the median, and by about 0.3 e at most, in perchlorates, where our DFT code's match a calculation with all the electrons."}, "notes": ["A Bader charge is not an oxidation state: in a salt it's usually smaller, and in an alloy it also counts how the atoms share the space.", "Our own script averages the atoms' charges, and gives any maximum of the density on a bond between two like atoms of a non-metal or metalloid to those atoms.", "Electrons between the atoms, as in an electride, count as an atom's unless the density has a maximum there.", "The values leave out spin–orbit coupling.", "The remaining notes are on the crystal's structure and ground state.", "r²SCAN puts the magnetic metals Cr, Fe and Co too low in energy beside many of their compounds, so one that has been made can seem unstable, most of all where that element is among its competing phases."], "structure": {"cell": {"a": 5.405, "b": 8.847, "c": 2.973}, "sites": [["Sc", "2a", 0, 0, 0], ["Co", "2c", 0.5, 0, 0.5], ["Ir", "4f", 0.25, 0.25, 0.5], ["B", "4i", 0, 0.3491, 0]], "relaxed_in": "r²SCAN", "starting_structure": "a calculated one, made by putting other elements into a structure from the Materials Project or the Crystallography Open Database and relaxing it with the learned potential PET-OMat"}, "values": {"mean_charges_e": {"Sc": 1.68, "Co": -0.04, "Ir": -0.77, "B": -0.05}, "mean_basin_volumes_Å3": {"Sc": 10.4, "Co": 10.8, "Ir": 17.8, "B": 7.1}}, "ground_state": {"method": "r²SCAN", "program": "our DFT code", "energy_above_hull_meV_per_atom": 49, "magnetic_order": "none"}, "run_times": {"this_property": ["Our DFT code, r²SCAN single point with Bader charges (6 atoms, 1,200 k-points): 34 s on 4 vCPUs (AMD EPYC)."]}}